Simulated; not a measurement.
{"formula": "Ba6P2NS", "space_group": "P2_1/c", "property": "orbital make-up of the electronic states", "method": {"name": "r²SCAN+rVV10, with Löwdin's projections of the states", "program": "our DFT code", "known_error": "In our tests on 61 crystals, our DFT code and VASP agreed within 0.05 eV on a centre and 1 point on a share nine times in ten, but another choice of orbitals often changes a share by 10 to 60% of itself, and typically moves a centre by 0.1 eV, or by 0.3 for an early metal's d and 0.7 for a metal's p."}, "notes": ["Our DFT code projects the states on free atoms' orbitals, made orthogonal by Löwdin's method, and our own script averages over energy, so counts and shares are approximate.", "A shell's centre is the mean energy of the middle 80% of its filled states, over all its element's atoms, and its marks are the means around their 10% and 90% points. Its count includes its share of the bonds, so a formally empty shell has one too.", "What a shell has below the lowest energy that is counted, as in the 2s bands of N, O and F, is left out, so its count can be short.", "Energies are from the Fermi level, and states are counted down to −12 eV, or −17 for Ba 5p. A shell may have gaps between its marks, so its centre is a mean and needn't be a level. Weight in a distant band can pull a mark far out, and the centre too.", "Densities of states are of both spins, and are converged to about 5%, except beside narrow peaks and in dips. Those at the Fermi level are averaged over about 0.1 eV, so beside a steep edge they take in its tail.", "The rest of the states lies in shells that aren't named, such as most elements' outer s, or in no orbital, as between the atoms. Most metals' empty p shells aren't projected on, so their neighbours' counts and shares take in part of that weight.", "The empty d shell of Ba is projected on for the shares, and not for the counts.", "The d shell of Ba is wide enough to take in part of the neighbours' states, so its weight at the Fermi level can be too high.", "These states are calculated without spin–orbit coupling, which would split Ba 5p."], "caution": "The crystal's structure or ground state is in some doubt; see the notes after the results.", "structure": {"cell": {"a": 7.356, "b": 8.342, "c": 13.063, "beta": 124.1}, "sites": [["Ba", "4e", 0.0986, 0.2047, 0.4348], ["Ba", "4e", 0.2348, 0.6733, 0.434], ["Ba", "4e", 0.3656, 0.0473, 0.233], ["P", "4e", 0.2023, 0.0975, 0.7479], ["N", "2a", 0, 0, 0], ["S", "2d", 0.5, 0, 0.5]], "relaxed_in": "r²SCAN+rVV10", "starting_structure": "a calculated one from the Alexandria database"}, "values": {"filled_shells": {"Ba 5p": {"electrons_per_atom": 6.0, "centre_eV": -14.18, "lower_mark_eV": -14.8, "upper_mark_eV": -13.4}, "P 3p": {"electrons_per_atom": 4.8, "centre_eV": -2.12, "lower_mark_eV": -2.6, "upper_mark_eV": -1.7}, "N 2p": {"electrons_per_atom": 4.8, "centre_eV": -1.85, "lower_mark_eV": -2.4, "upper_mark_eV": -1.6}, "S 3p": {"electrons_per_atom": 5.3, "centre_eV": -3.69, "lower_mark_eV": -3.8, "upper_mark_eV": -2.8}}, "states_at_the_fermi_level_per_eV_per_atom": 0.27, "mean_states_per_eV_per_atom_in_ranges_from_the_fermi_level": {"−1.5 to 0 eV": 0.072, "−0.3 to 0 eV": 0.25, "0 to 0.3 eV": 0.44, "0 to 1.5 eV": 0.78}, "shares_at_the_fermi_level_percent": {"Ba 5d": 68, "P 3p": 7, "N 2p": 2, "S 3p": 2, "the rest": 21}, "states_at_the_fermi_level_per_eV_per_atom_of_its_element": {"Ba 5d": 0.31, "P 3p": 0.096, "N 2p": 0.057, "S 3p": 0.042}}, "ground_state": {"method": "r²SCAN+rVV10", "program": "our DFT code", "energy_above_hull_meV_per_atom": 84, "magnetic_order": "ferromagnetic", "kind_of_order_is_decided_in_this_method": false}, "notes_on_the_results": {"notes": ["Within 1.5 eV of the Fermi level the density of states, per eV and atom and averaged over about 0.1 eV, is highest (1.13) at +1.10 eV. It stays above half of that from +0.43 to +1.38 eV. Unaveraged, it is under 0.002, as in a gap or a very light band, from about −1.43 to −0.78 eV.", "The remaining notes are on the crystal's structure and ground state.", "The magnetic order is undecided, since a rougher run with opposed spins, which are slight within the atomic spheres, ended near or below parallel spins and wasn't followed up. DFT often gives a metal weak moments that the real one lacks, so this one's may not be real."]}, "run_times": {"this_property": ["Our DFT code, r²SCAN+rVV10 single point with density of states, 2 runs (20 atoms, 100 k-points, 432-point k-mesh for the density of states, spin-polarised): 3.5 to 3.8 min each on 16 vCPUs (AMD EPYC).", "Of these, the runs added for the analysis of the shells (methods run: r²SCAN+rVV10) used 56 vCPU-minutes.", "Of these, the runs added for the analysis of the Fermi level (methods run: r²SCAN+rVV10) used 61 vCPU-minutes.", "A calculation may also rest on runs that weren't added for it."]}}